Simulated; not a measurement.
{"formula": "MoFe4Al3", "space_group": "P4/mmm", "property": "vacancy", "of": {"defect": "Fe vacancy", "charge": 0}, "method": {"name": "r²SCAN supercell, relaxed in a fixed cell", "program": "dft", "known_error": "In 25 pure metals the vacancy's energy was 0.3 eV from the measured one on average and up to 1.1 eV off; no alloy or metallic compound was checked, and of magnetic compounds only two oxides, whose O vacancies were 0.3 and 0.9 eV too high."}, "notes": ["It is in an antiferromagnetic supercell of 64 atoms that repeats every 10.2 Å.", "In the compound the chemical potential of Fe is at most its element's, and wherever it is lower, the vacancy costs less by as much.", "The remaining notes are on the crystal's structure and ground state.", "r²SCAN puts the magnetic metals Cr, Fe and Co too low in energy beside many of their compounds, so one that has been made can seem unstable, most of all where that element is among its competing phases.", "r²SCAN can give a metal moments that are too large, or that the real one lacks, and can choose the wrong order."], "caution": "The crystal's structure or ground state is in some doubt; see the notes after the results.", "values": {"formation_energy_with_its_atom_put_in_its_element_eV": 0.9, "the_same_with_no_atom_moved_eV": 1.15, "element_as": "ferromagnetic bcc Fe (space group Im-3m)", "change_of_net_moment_muB": 3.5}, "structure": {"cell": {"a": 4.247, "c": 5.689}, "sites": [["Mo", "1a", 0, 0, 0], ["Fe", "4i", 0, 0.5, 0.2553], ["Al", "1b", 0, 0, 0.5], ["Al", "1c", 0.5, 0.5, 0], ["Al", "1d", 0.5, 0.5, 0.5]], "relaxed_in": "r²SCAN", "starting_structure": "a calculated one from the Alexandria database"}, "ground_state": {"method": "r²SCAN", "program": "dft", "energy_above_hull_meV_per_atom": 105, "magnetic_order": "antiferromagnetic"}, "notes_on_the_results": {"notes": ["Relaxing moves the nearest atoms: 6 Al by 0.11 Å inwards on average; 2 Mo by 0.02 Å inwards; 6 Fe by up to 0.16 Å outwards.", "A learned potential (PET-OMat) gave DFT its first guess, and found no other low minimum by pushing the atoms around this vacancy.", "The remaining notes are on the crystal's structure and ground state.", "In its magnetic order, a distortion strains the crystal by up to 0.9%, which is averaged out in the structure that is given."]}, "run_times": {"this_property": ["The learned potential PET-OMat, relaxations of a supercell with a vacancy (63 atoms, 1 defect position): 37 s on 16 vCPUs (AMD EPYC).", "r²SCAN relaxation in a fixed cell, 2 runs (3×3×3 k-mesh, spin-polarised): 62 s (64 atoms, 4 steps) and 2.2 min (63 atoms, 6 steps) on 16 vCPUs (AMD EPYC).", "r²SCAN single point, 3 runs (spin-polarised): from 30 s (16 atoms, 768 k-points) to 5.4 min (63 atoms, 192 k-points) on 16 vCPUs (AMD EPYC), summing to 7.0 min.", "r²SCAN single point (16 atoms, 108 k-points, spin-polarised): 48 s on 4 vCPUs (Intel Xeon).", "Together these used 3.0 vCPU-hours.", "Its runs, timed or not, include those on the perfect crystal, but not any shared ones behind its element's energy."]}}